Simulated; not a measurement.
{"formula": "Pb2Br3Cl", "space_group": "C2/m", "property": "refractive index and optical absorption", "method": {"name": "r²SCAN with spin–orbit coupling, by independent particles, with the shift that would give HSE06's gap without the coupling, and without excitons, local fields or phonons", "program": "dft", "known_error": "In our tests it missed 15 measured gaps of compounds of Tl, Pb or Bi by 0.4 eV on average, mostly too low, and eight refractive indices were 4% too high."}, "notes": ["Each transition is smeared by 0.1 eV, which limits how well an onset is placed.", "In our tests on five halides of Tl or Pb, HSE06's gap with the coupling was 0.4 to 1.0 eV narrower than the measured one.", "The remaining notes are on the crystal's structure and ground state.", "Without spin–orbit coupling, the gap in r²SCAN+rVV10 of a halide of Tl or Pb is typically about 10% too narrow.", "With spin–orbit coupling a gap in r²SCAN+rVV10 is usually too narrow, so it needn't be nearer the real one than the gap without."], "values": {"refractive_index_at_long_wavelengths": 2.22, "electronic_permittivity": 4.92, "refractive_index_at_589_nm": 2.35, "refractive_index_at_589_nm_by_polarisation": {"at 15° from c": 2.29, "along b": 2.36, "at 42° from a": 2.39}, "birefringence_at_long_wavelengths": 0.078, "birefringence_at_589_nm": 0.096, "abbe_number": 12, "onset_of_direct_absorption_at_1_per_μm_eV": 3.31, "onset_above_band_gap_eV": 0.08, "onset_of_direct_absorption_at_10_per_μm_eV": 3.71, "direct_absorption_at_589_nm_per_μm": 0, "efficiency_of_an_ideal_solar_cell_0.5_μm_thick_by_direct_absorption_percent": 2.1}, "structure": {"cell": {"a": 17.175, "b": 4.468, "c": 11.674, "beta": 116.66}, "sites": [["Pb", "4i", 0.117, 0, 0.4244], ["Pb", "4i", 0.3613, 0, 0.1616], ["Br", "4i", 0.1559, 0, 0.0203], ["Br", "4i", 0.2768, 0, 0.3835], ["Br", "4i", 0.4464, 0, 0.7746], ["Cl", "4i", 0.0738, 0, 0.6553]], "relaxed_in": "r²SCAN+rVV10", "starting_structure": "a calculated one from the Open Quantum Materials Database"}, "ground_state": {"method": "r²SCAN+rVV10", "program": "dft", "energy_above_hull_meV_per_atom": 38, "magnetic_order": "none"}, "notes_on_the_results": {"notes": ["Every transition is moved up by 0.47 eV, which without the coupling would make the least direct gap 3.94 eV, as in HSE06. The coupling narrows r²SCAN's least direct gap by 0.63 eV, to 2.83 eV, which the shift makes 3.31 eV. It narrows r²SCAN's band gap by 0.64 eV, and the same change turns the 3.87 eV in HSE06 into 3.23 eV.", "All polarisations reach 1 per μm together, at 3.31 eV.", "Up to 10 eV, the mean ε₂, smoothed by 0.1 eV, has peaks of 8.3 at 4.7 eV and 7.3 at 6.5 eV.", "Without the coupling, by the same functional and shift, absorption would reach 1 per μm at 3.94 eV, which is 0.07 eV above its band gap of 3.87 eV; the spread between polarisations would be 0.28 eV; the index at 589 nm would be 2.25; the Abbe number would be 16.7; a film's efficiency would be 0.0%."]}, "run_times": {"this_property": ["r²SCAN single point, 2 runs (12 atoms): 11 s (30 k-points) and 33 s (108 k-points) on 4 vCPUs (Intel Xeon).", "r²SCAN single point with band energies, 2 runs (12 atoms, 30 k-points): 9 s (bands at 40 k-points) and 10 s (bands at 64 k-points) on 16 vCPUs (Intel Xeon).", "r²SCAN single point with band energies (12 atoms, 30 k-points, bands at 29 k-points): 18 s on 4 vCPUs (Intel Xeon).", "HSE06 single point with band energies (12 atoms, 24 k-points, bands at 4 k-points): 17 s on 16 vCPUs (AMD EPYC).", "r²SCAN+SOC single point with band energies (12 atoms, 30 k-points, with a search for the band edges over many further k-points): 25 s on 16 vCPUs (Intel Xeon).", "r²SCAN+SOC single point with independent-particle optics (12 atoms, 108 k-points, 864-point k-mesh for the optics, 250 bands): 16 min on 16 vCPUs (Intel Xeon).", "r²SCAN single point with independent-particle optics (12 atoms, 108 k-points, 864-point k-mesh for the optics, 125 bands): 3.4 min on 16 vCPUs (Intel Xeon).", "r²SCAN single point with independent-particle optics (12 atoms, 54 k-points, 125 bands, k·p interpolation between the k-points): 53 s on 4 vCPUs (Intel Xeon).", "Together these used 5.6 vCPU-hours."]}}